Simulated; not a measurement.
{"formula": "NbFeP2", "space_group": "Pnma", "property": "magnetic moments under pressure", "method": {"name": "r²SCAN, from cells of slightly less and more volume with the shape and atoms relaxed, at 0 K", "program": "dft", "known_error": "In our tests of r²SCAN on three strongly magnetic metals, the net moment's fall with pressure was within 12% of the measured one in two of them, but three times too small in YFe₂, and in 29 crystals whose d ln m/d ln V was 1 or more, another meta-GGA found no magnetic order in half, and typically differed by a factor of two in the rest."}, "notes": ["The remaining notes are on the crystal's structure and ground state.", "r²SCAN puts the magnetic metals Cr, Fe and Co too low in energy beside many of their compounds, so one that has been made can seem unstable, most of all where that element is among its competing phases.", "r²SCAN can give a metal moments that are too large, or that the real one lacks, and can choose the wrong order."], "structure": {"cell": {"a": 5.497, "b": 3.3, "c": 12.308}, "sites": [["Nb", "4c", 0.0109, 0.25, 0.1701], ["Fe", "4c", 0.0122, 0.25, 0.4176], ["P", "4c", 0.1448, 0.25, 0.6918], ["P", "4c", 0.1981, 0.25, 0.9622]], "relaxed_in": "r²SCAN", "starting_structure": "a calculated one from the Alexandria database"}, "values": {"log_moment_slope_with_log_volume": 2.42, "hydrostatic_bulk_modulus_GPa": 159}, "ground_state": {"method": "r²SCAN", "program": "dft", "energy_above_hull_meV_per_atom": 80, "magnetic_order": "ferromagnetic"}, "notes_on_the_results": {"notes": ["With 2% less and more volume (steps of 0.02 in ln V), and the shape and atoms relaxed, in the same magnetic order, the pressure changes by +3.35 and −3.03 GPa, which is a bulk modulus of 159 GPa. Each 1% of volume changes a by 0.44%, b by 0.24% and c by 0.32%.", "The integral of the spin density's size, which is 0.60 μB per atom, changes by −4.89% when squeezed and by +4.80% when stretched, so d ln m/d ln V is 2.42. The net moment changes by −0.075 and +0.070 μB per formula unit."]}, "run_times": {"this_property": ["r²SCAN relaxation in a fixed cell, 6 runs (16 atoms, 396 k-points, spin-polarised): from 21 s (3 steps) to 4.9 min (5 steps) on 16 vCPUs, summing to 9.4 min."]}}